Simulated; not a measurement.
{"formula": "C12H22CaO14", "space_group": "C2", "property": "Seebeck coefficient against doping and temperature", "of": {"carriers": "electrons"}, "method": {"name": "Boltzmann equation at a constant relaxation time, on HSE06's bands with spin–orbit coupling, as our own script fitted them to its levels and r²SCAN's", "program": "The DFT code and BoltzTraP2 26.3.1", "known_error": "In our only tests with gaps over 1 eV in r²SCAN, on three oxides and TiCoSb, whose gaps reach 2.2 eV, it fell short of all 14 measured coefficients, typically by a third. Our checks add no k-points between the lines that a note describes, so a value can occasionally be off by several times what they show, above all where many bands cross near an edge, as in a supercell."}, "notes": ["Each mass is that of one parabolic band with as many electrons and the same conductivity or Seebeck coefficient.", "The values without an axis are for grains of all orientations side by side. In so low a symmetry the axes are the conductivity's principal ones, which are found anew at each doping and temperature.", "While one sign of carrier conducts, the coefficient depends on how the relaxation time changes with energy, and not on its length. The second set of values has scattering in proportion to the density of states, which in doped crystals missed measurements by more, nearly always falling short, and sometimes had the wrong sign.", "The highest power factor is sought among the dopings of 10¹⁷ to 10²¹ per cm³ that give the coefficient the carriers' own sign, and leave the Fermi level within 0.5 eV of the gap.", "Doping only moves the Fermi level in the static crystal's bands, which is crude at 10²¹ per cm³. Phonon drag and polarons are left out, and whether the crystal can be so doped or so heated isn't calculated.", "The remaining notes are on the crystal's structure and ground state.", "The gap in r²SCAN+rVV10 is typically 20 to 30% too narrow, by our tests."], "structure": {"cell": {"a": 15.56, "b": 5.747, "c": 8.988, "beta": 100.54}, "sites": [["Ca", "2a", 0, 0.0054, 0], ["H", "4c", 0.0144, 0.8849, 0.3705], ["H", "4c", 0.0817, 0.5431, 0.0877], ["H", "4c", 0.12, 0.743, 0.8236], ["H", "4c", 0.1151, 0.5696, 0.3626], ["H", "4c", 0.1289, 0.1958, 0.2562], ["H", "4c", 0.1209, 0.9739, 0.4608], ["H", "4c", 0.1163, 0.0625, 0.6648], ["H", "4c", 0.1882, 0.4134, 0.6168], ["H", "4c", 0.2116, 0.9058, 0.1873], ["H", "4c", 0.2242, 0.5286, 0.0865], ["H", "4c", 0.2491, 0.3587, 0.389], ["C", "4c", 0.0801, 0.9279, 0.3529], ["C", "4c", 0.118, 0.7177, 0.2863], ["C", "4c", 0.1201, 0.3129, 0.8392], ["C", "4c", 0.1472, 0.0753, 0.7844], ["C", "4c", 0.2122, 0.7623, 0.2681], ["C", "4c", 0.2467, 0.051, 0.7941], ["O", "4c", 0.064, 0.6771, 0.1435], ["O", "4c", 0.0716, 0.1215, 0.252], ["O", "4c", 0.0956, 0.3185, 0.9651], ["O", "4c", 0.1156, 0.9, 0.8698], ["O", "4c", 0.1248, 0.4842, 0.7541], ["O", "4c", 0.2354, 0.3399, 0.2788], ["O", "4c", 0.2382, 0.3301, 0.5885]], "relaxed_in": "r²SCAN+rVV10", "starting_structure": "a measured one from the Crystallography Open Database"}, "values": {"net_doping_per_cm3": [1e+18, 1e+19, 1e+20, 1e+21], "seebeck_coefficient_microvolt_per_K": {"300 K": [-676, -478, -281, -87], "600 K": [-728, -530, -331, -131], "900 K": [-753, -554, -355, -154]}, "seebeck_coefficient_with_scattering_by_density_of_states_microvolt_per_K": {"300 K": [-642, -444, -250, -73], "600 K": [-707, -509, -310, -113], "900 K": [-736, -538, -339, -139]}, "seebeck_coefficient_by_axis_microvolt_per_K": {"best conducting": {"300 K": [-688, -489, -292, -98], "600 K": [-733, -535, -336, -132], "900 K": [-752, -554, -355, -150]}, "second": {"300 K": [-669, -471, -273, -73], "600 K": [-724, -526, -327, -131], "900 K": [-755, -556, -358, -159]}, "third": {"300 K": [-636, -438, -241, -63], "600 K": [-704, -506, -308, -117], "900 K": [-743, -545, -347, -152]}}, "conductivity_over_relaxation_time_1e18_per_ohm_m_s": {"300 K": [0.0057, 0.057, 0.57, 4.8], "600 K": [0.0043, 0.043, 0.42, 3.6], "900 K": [0.0032, 0.032, 0.32, 2.8]}, "conductivity_over_relaxation_time_by_axis_1e18_per_ohm_m_s": {"best conducting": {"300 K": [0.0091, 0.091, 0.9, 8.3], "600 K": [0.0073, 0.073, 0.72, 6.3], "900 K": [0.0056, 0.056, 0.55, 4.8]}, "second": {"300 K": [0.0067, 0.067, 0.66, 5.2], "600 K": [0.0047, 0.047, 0.46, 3.8], "900 K": [0.0036, 0.036, 0.35, 3.0]}, "third": {"300 K": [0.0014, 0.014, 0.13, 0.8], "600 K": [0.00081, 0.0081, 0.079, 0.59], "900 K": [0.00057, 0.0057, 0.055, 0.45]}}, "fermi_level_above_the_conduction_band_bottom_eV": {"300 K": [-0.14, -0.08, -0.02, 0.07], "600 K": [-0.34, -0.22, -0.1, 0.04], "900 K": [-0.56, -0.38, -0.2, 0.0]}, "conductivity_mass_in_electron_masses": {"300 K": [4.9, 4.9, 5.0, 5.9], "600 K": [6.6, 6.6, 6.7, 7.9], "900 K": [8.7, 8.7, 8.8, 10]}, "seebeck_mass_in_electron_masses": {"300 K": [4.1, 4.1, 4.0, 3.1], "600 K": [3.1, 3.1, 3.0, 2.5], "900 K": [2.5, 2.5, 2.4, 2.1]}, "highest_power_factor_over_relaxation_time_1e10_W_per_m_K2_s": {"300 K": 5.8, "600 K": 7.2, "900 K": 7.0}, "doping_at_that_power_factor_per_cm3": {"300 K": 3e+20, "600 K": 5e+20, "900 K": 6e+20}, "seebeck_coefficient_at_that_power_factor_microvolt_per_K": {"300 K": -177, "600 K": -191, "900 K": -198}, "gap_of_these_bands_eV": 6.61}, "ground_state": {"method": "r²SCAN+rVV10", "program": "dft", "energy_above_hull_meV_per_atom": 182, "magnetic_order": "none"}, "notes_on_the_results": {"notes": ["The bands are r²SCAN's, corrected by a fit to HSE06's own levels at 36 k-points. Near the edges the fit misses a point that is left out of it by about 1 meV, on average.", "The bands have a gap of 6.61 eV, against a gap of 5.34 eV in r²SCAN with spin–orbit coupling.", "Within 0.3 eV of their bottom, the conduction bands have minima at the zone-boundary point k = (1, 0, 0) (one valley) and at the zone-boundary point k = (1, 0, −0.5) (one valley, 0.16 eV higher). Here k is in the reciprocal axes of the conventional cell. Valleys with a barrier of under 15 meV between them count as one. Where two bands cross, the interpolation can make the crossing look like a valley.", "The sums count the calculated bands' states within 1.2 eV of the band edges, with BoltzTraP2's limit on the Fermi function's argument (fd._FD_XMAX) set to 60. For the second set, our script finds the mean squared velocity at each energy in bins of 0.005 meV, on up to eight randomly shifted k-meshes.", "BoltzTraP2 interpolated the bands from 274 k-points that symmetry leaves distinct, and misses further points near the edges by about 1 meV. The crystal's lattice planes lie up to 8.8 Å apart, so each k-point near a band edge was put on a line of 12 across the zone, at right angles to those planes. As a check, the sums were repeated with lines of half as many, and with a Fourier series that is smoother from one line to the next, each time with other random shifts. That changes the given tables of Seebeck coefficients and conductivities by 4% or less, with a coefficient's size taken as at least 86 μV/K and at most 500.", "The remaining notes are on the crystal's structure and ground state.", "Its volume ends 6% smaller than in the measured structure from which it began. The calculation leaves out thermal and zero-point expansion."]}, "run_times": {"this_property": ["r²SCAN single point, 2 runs (49 atoms): 11 s (30 k-points) and 19 s (120 k-points) on 16 vCPUs (AMD EPYC).", "r²SCAN single point with band energies, 2 runs (49 atoms, 30 k-points): 20 s (bands at 55 k-points) and 30 s (bands at 79 k-points) on 16 vCPUs (AMD EPYC).", "r²SCAN+SOC single point with band energies, 4 runs (49 atoms, 30 k-points): from 38 s (bands at 6 k-points) to 3.5 min (bands at 83 k-points) on 16 vCPUs (Intel Xeon), summing to 6.5 min.", "Gaussian-process model of a hybrid's correction to the bands, 3 runs: 1 to 2 s each on 4 vCPUs (Intel Xeon), summing to 5 s.", "HSE06+SOC single point with band energies, 3 runs (49 atoms, 12 k-points, light settings): from 4.2 min (bands at 9 k-points) to 4.7 min (bands at 12 k-points) on 32 vCPUs (Intel Xeon), summing to 13 min.", "r²SCAN+SOC single point with band energies, 3 runs (49 atoms, 30 k-points): from 2.8 min (bands at 62 k-points) to 3.8 min (bands at 63 k-points) on 16 vCPUs (Intel Xeon), summing to 9.5 min.", "BoltzTraP2, band interpolation and Boltzmann transport, 3 runs (49 atoms, 28 bands): from 29 s (274 irreducible k-points) to 38 s (142 irreducible k-points) on 4 vCPUs (AMD EPYC), summing to 1.7 min.", "BoltzTraP2, band interpolation and search for valleys (49 atoms, 28 bands, 93 irreducible k-points): 3 s on 4 vCPUs (AMD EPYC).", "Together these used 12 vCPU-hours."]}}